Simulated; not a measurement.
{"step": "MoO2Cl2* → MoOCl2* + O*", "covered_by": "Cl*, 8 in the cell, or 7.2 a nm²", "face": "Mo(321)", "about": "Part of a network of reactions for the thermal atomic layer deposition of Mo on itself. The slab was cut from the crystal at rev-vdW-DF2's lattice (a = 3.149 Å), and is 8.2 Å thick, with its lowest 45% of atoms held. It has narrow (110) terraces, between close-packed steps. In rev-vdW-DF2's tests of this slab with Cl, CO and an adatom, a finer k-mesh than the energies' moved an energy of adsorption by up to 0.02 eV (0.9%), a wider cell (where the site was the same) by 0.010 eV (0.5%), and more held layers by 0.007 eV (0.4%), where the percentages are of those energies' mean size.", "method": "Plane-wave PAW DFT in our DFT code. rev-vdW-DF2 made the structures and vibrations, from starts that learned potentials proposed, and r²SCAN+rVV10, optB88-vdW and RPBE are single points on those structures. optB88-vdW is close kin to rev-vdW-DF2, so their agreement shows little. RPBE has no dispersion, so it binds large fragments too weakly, to the slab and to each other. A star marks what is adsorbed. Energies are electronic, with no zero-point energy unless they say so. PET-MAD ran with D3 dispersion. The slab is Mo66, with its lowest 30 atoms held, in a cell of 1.11 nm² by 25 Å, with a dipole correction. Its k-mesh is 2×2 shifted for structures and 3×3 for energies, which are extrapolated from a Gaussian smearing of 0.2 eV. Each energy had a search for lower electronic states. rev-vdW-DF2's also tested for a magnet, and the other methods have spin only where it found one. In a bond or a structure the slab's atoms are marked (s) and the layer's (l), and z is from the slab's highest atom under the layer alone. Atoms count as bonded within 1.22 times the sum of their covalent radii plus 0.1 Å, and hollows of different stacking aren't told apart. Wavenumbers are with the slab held still, so by the reduced mass the stretch of a bond to one of its atoms is too low, by up to about half where that atom is much the lighter. The layer is held still too, so the stretch of a heavy atom's bond to one of its light atoms can be several times too low. The layer's copies are spectators, and whatever the equation names is added to them. Every structure has that same count, which stay whole on the slab but are arranged anew, and its energy is taken against the layer alone, as its own search arranged it, which needn't be the lowest way. What is added can squeeze the spectators into the rest of a small cell, which can cost more than on a wide face at this coverage. Only a metal atom that is added, bare or in a complex, may bond to spectators, and not if one of its ligands is their like. Any other bond to one counts as another species, and so as another step. Whether such a layer would form, or last at a process's temperature, isn't tested here. Each reactant and product is at its lowest found, in a cell of its own with the whole layer. But MoO2Cl2* was sought by landing the free molecule, so a lower form may lie behind a barrier. A path may pass through such a form, and the values still count from the given one.", "the_layer_alone_in_rev-vdW-DF2": {"copies_by_their_bonds": {"Cl to 2 Mo": 5, "Cl to 3 Mo": 3}}, "search": "The learned potential PET-MAD began 18 scans and 40 guesses with the bonds half made, tried tops in 64 further arrangements of the spectators, and refined the lowest. DFT tried 3 of its lowest paths, and a lower one may exist. Moves between sites, of the spectators too, are taken to be faster than the step.", "known_errors": ["Against 15 barriers of small molecules on Ru, Rh, Ir and NiAl, derived from measurements (three are those of functionals that match molecular beams, one of them RPBE), the mean absolute error was 0.41 eV (46% of the mean size) in rev-vdW-DF2, 0.50 (55%) in r²SCAN+rVV10, 0.35 (39%) in optB88-vdW and 0.16 (18%) in RPBE. On average rev-vdW-DF2 put the 7 from the gas 0.56 eV (77%) too low, the 5 splittings on the surface 0.29 eV (31%) too low and the 3 recombinations 0.28 eV (22%) too high. In rev-vdW-DF2, 29 differences between them of over 0.2 eV (0.87 on average) were 58% off, and 86% had the right sign. So rev-vdW-DF2 missed our pass mark (0.2 eV and 25%, with differences under 50% off and 85% right in sign). RPBE met it. Trends between faces are barely tested. No measured case had a halogen, a precursor or a large ligand, or was on Mo or a silicide.", "In all 26 whole reactions that were checked against tabulated enthalpies (of metal halides, carbonyls and RuO₄), all four methods put the way from the gaseous precursor to the film too far uphill, by a mean 1.6 to 1.9 eV a molecule (47% to 57% of the mean size). Their spread doesn't show this error, and how it's shared among the steps is unknown.", "That check is of clean faces. Among spectators only two values were checked, water's binding among O on Ru and CO's barrier to burning among O on Rh (with 0.44 of a layer, against the measured 0.5), and the mean absolute error was 0.18 eV (20% of the mean size) in rev-vdW-DF2, 0.33 (37%) in r²SCAN+rVV10, 0.18 (21%) in optB88-vdW and 0.27 (30%) in RPBE. These are too few for a pass.", "A lower arrangement may exist. A fragment that is no step's reactant has seldom had such a start.", "Of 161 random states and tops on covered faces, a search twice as long from another seed found one lower by over 0.1 eV for 29 (18%), by 1.12 eV at most, and only a higher one for 25. It found one for 1 of the 2 that had none.", "In 14 random cases with no spin in the narrower cells, VASP's r²SCAN+rVV10 gave the saddles' heights over their two ends within 0.008 eV of this program's on average (1.0% of their mean size), and 0.04 eV at worst."], "outcome": "The top is a saddle that was converged on DFT's forces, with a negative curvature along its mode. DFT relaxations from its two sides gave the structures before and after it. Those could stop at 0.05 eV/Å, so either may be a shelf and no true minimum.", "top_above_the_reactants_eV": {"covered": {"rev-vdW-DF2": 0.5, "r²SCAN+rVV10": 0.49, "optB88-vdW": 0.51, "RPBE": 0.5, "range": "0.02 eV, 4% of their mean size (0.02 eV without RPBE)"}, "clean": {"rev-vdW-DF2": 0.28, "r²SCAN+rVV10": 0.25, "optB88-vdW": 0.29, "RPBE": 0.3}}, "top_above_the_free_molecule_eV": {"covered": {"rev-vdW-DF2": -2.91, "r²SCAN+rVV10": -3.43, "optB88-vdW": -2.65, "RPBE": 0.09, "range": "3.52 eV, 155% of their mean size (0.78 eV without RPBE)", "signs": "differ, but only by RPBE's"}, "clean": {"rev-vdW-DF2": -5.89, "r²SCAN+rVV10": -6.57, "optB88-vdW": -5.8, "RPBE": -3.85}}, "rise_of_the_top_from_the_clean_face_eV": {"rev-vdW-DF2": 2.98, "r²SCAN+rVV10": 3.13, "optB88-vdW": 3.15, "RPBE": 3.94, "range": "0.96 eV, 29% of their mean size (0.17 eV without RPBE)", "signs": "agree"}, "entrance": {"about": "A rough estimate of what it costs to get through the layer. PET-MAD pressed the molecule through the layer onto the slab and lifted it off in several ways, and DFT relaxed only the highest point of the lowest one or two, with the height of its centre held and springs that keep its bonds from stretching far, which can raise it. A point whose layer then moved by over 0.8 Å is passed over, so the easiest way in may be lower. It lay 2.7 Å from the slab. That is no saddle, it includes any rearranging of the layer, and the factor has no entropy.", "above_the_free_molecule_eV": {"rev-vdW-DF2": 0.11, "r²SCAN+rVV10": 0.09, "optB88-vdW": 0.03, "RPBE": 0.87, "range": "0.84 eV, 305% of their mean size (0.08 eV without RPBE)", "signs": "too near zero to tell"}, "°C": [200, 300, 400], "log10_Boltzmann_factor": {"rev-vdW-DF2": [-1.2, -1.0, -0.8], "r²SCAN+rVV10": [-1.0, -0.8, -0.7], "optB88-vdW": [-0.4, -0.3, -0.3], "RPBE": [-9.3, -7.7, -6.5], "range": [8.9, 7.4, 6.2], "range_without_RPBE": [0.8, 0.7, 0.5]}}, "rates": {"about": "By transition-state theory, at kT/h over the highest in free energy of the top and the two sides, with no tunnelling, diffusion or count of equivalent paths. Where two fragments meet, a constant is per site, and is to be multiplied by both coverages. The adsorbate's atoms vibrate harmonically on a rigid slab, with imaginary modes and those under 50 cm⁻¹ raised to that, which understates the entropy of what is loosely bound. They leave out the layer's own vibrations and the entropy of its arrangements. The products apart have no energy here, so no rise to them is counted.", "°C": [200, 300, 400], "forward": {"rev-vdW-DF2_zero_point_change_to_the_top_eV": -0.03, "rev-vdW-DF2_prefactor_over_the_top_at_300_°C_per_s": "6.7e+12", "log10_rate_constant_per_s": {"rev-vdW-DF2": [7.7, 8.6, 9.3], "r²SCAN+rVV10": [7.9, 8.8, 9.4], "optB88-vdW": [7.7, 8.6, 9.3], "RPBE": [7.8, 8.7, 9.3], "range": [0.2, 0.2, 0.1], "range_without_RPBE": [0.2, 0.2, 0.1]}}, "from_the_gas": {"about": "Of an ideal gas that is trapped at every collision, and then either leaves or takes this step, on 15 sites a nm². It assumes a free way to where the path begins, which may be a ready hole in the layer, so the real chance may be orders of magnitude lower, as by the entrance's factor.", "collisions_per_site_and_s_at_10_Pa": [5700.0, 5200.0, 4800.0], "log10_chance_per_collision_if_the_way_in_is_free": {"rev-vdW-DF2": [0.0, 0.0, 0.0], "r²SCAN+rVV10": [0.0, 0.0, 0.0], "optB88-vdW": [0.0, 0.0, 0.0], "RPBE": [-7.8, -7.5, -7.2], "range": [7.8, 7.5, 7.2], "range_without_RPBE": [0.0, 0.0, 0.0]}}}, "in_rev-vdW-DF2": {"apart": {"MoO2Cl2*": "Mo to 6 Mo; Cl to 2 Mo; Cl to 1 Mo; O to 2 Mo; O to 3 Mo", "O*": "O to 3 Mo"}, "along_the_path": {"before": {"eV_against_the_top_on_the_structures_mesh": -0.28, "parting_Mo1–O4_Å": 2.06, "bonded": "Mo to 5 Mo; Cl to 2 Mo; Cl to 1 Mo; O to 2 Mo; O to 3 Mo"}, "top": {"eV_against_the_top_on_the_structures_mesh": 0.0, "parting_Mo1–O4_Å": 2.64, "bonded": "Mo to 6 Mo; Cl to 2 Mo; Cl to 1 Mo; O to 2 Mo; O to 3 Mo"}, "after": {"eV_against_the_top_on_the_structures_mesh": -0.39, "parting_Mo1–O4_Å": 3.48, "bonded": "Mo to 6 Mo; Cl to 2 Mo; Cl to 1 Mo; O to 2 Mo; O to 3 Mo"}}, "at_the_top": {"bonds_to_the_slab_Å": {"Mo1–Mo(s)": [2.59, 2.69, 2.74, 2.85, 2.99, 3.32], "Cl2–Mo(s)": [2.52, 2.65], "Cl3–Mo(s)": [2.58], "O4–Mo(s)": [1.94, 1.99], "O5–Mo(s)": [2.08, 2.17, 2.19]}, "own_bonds_Å": {"Mo1–Cl2": 2.49, "Mo1–Cl3": 2.44, "Mo1–O5": 1.98}, "bader_charge_e": -2.21, "bader_charges_e": {"Mo1": 0.91, "Cl2": -0.51, "Cl3": -0.55, "O4": -0.97, "O5": -1.09}, "work_function_eV": {"the_layer_alone": 5.08, "with_it": 5.03}, "wavenumbers_cm-1": "150i 128 134 148 163 170 187 198 260 285 294 423 438 526 579", "to_the_nearest_spectators_Å": ["O4–Cl(l) 2.99", "Cl3–Cl(l) 3.10", "Cl3–Cl(l) 3.33"], "structure_Å": "Mo1 0.00 0.00 0.68; Cl2 -1.87 -0.63 2.20; Cl3 -0.19 2.22 1.66; O4 0.12 -2.55 1.33; O5 1.80 -0.56 0.10; Mo(s) 0.82 -1.38 -1.68; Mo(s) -1.13 0.54 -1.70; Mo(s) -0.14 2.96 -0.80; Mo(s) 1.82 1.22 -0.97; Mo(s) -2.90 -0.07 -0.04; Mo(s) -1.33 -2.15 0.10; Mo(s) 0.71 -3.87 -0.04; Mo(s) 3.66 -0.79 -1.01; Cl(l) 2.94 -3.44 0.92; Cl(l) -3.23 2.10 1.05; Cl(l) -1.24 5.39 1.59"}}, "doubts": ["Some of these results are doubtful; see the notes after them."], "notes_on_the_results": {"doubts": ["In rev-vdW-DF2 2 of 5 starts of MoO2Cl2* on the clean face didn't stay as they were. The lowest of those became MoO2Cl* + Cl*, 0.04 eV above the given state, which may be short-lived.", "On PET-MAD 71 of 112 starts of MoO2Cl2* on the clean face broke up, so it may split as it lands. Its state is only the lowest that stayed whole."]}, "run_times": ["a search for a fragment's layers with the learned potential PET-MAD (84 atoms): 1,745 s on 16 vCPUs (AMD EPYC).", "anneals by molecular dynamics, and relaxations with a learned potential, and not DFT (74 atoms): 164 s on one shared H100.", "relaxations with a learned potential, and not DFT (74 atoms): 1 s on one shared H100.", "rev-vdW-DF2 relaxation of a slab in our DFT code, 5 runs (74 atoms): 88 to 108 s each on 16 vCPUs (AMD EPYC).", "rev-vdW-DF2 single point on a slab in our DFT code, with a search for lower electronic states, 3 runs (74 to 79 atoms): 23 to 766 s each on 16 vCPUs (AMD EPYC, Intel Xeon).", "a search for a fragment's poses with the learned potential PET-MAD (71 atoms): 1,228 s on 16 vCPUs (AMD EPYC).", "a search for a step's saddles with the learned potential PET-MAD, 2 runs (71 to 79 atoms): 833 to 969 s each on 16 vCPUs (AMD EPYC).", "a search for a fragment's poses among spectators with the learned potential PET-MAD (79 atoms): 685 s on 16 vCPUs (Intel Xeon).", "rev-vdW-DF2 search for a saddle and its ends in our DFT code, with the learned potential PET-MAD choosing the steps (79 atoms): 1,477 s on 16 vCPUs (Intel Xeon).", "r²SCAN+rVV10 single point on a slab in our DFT code, with a search for lower electronic states, 2 runs (74 to 79 atoms): 139 to 201 s each on 16 vCPUs (AMD EPYC).", "optB88-vdW single point on a slab in our DFT code, with a search for lower electronic states, 2 runs (74 to 79 atoms): 78 to 102 s each on 16 vCPUs (AMD EPYC, Intel Xeon).", "RPBE single point on a slab in our DFT code, with a search for lower electronic states, 2 runs (74 to 79 atoms): 48 to 65 s each on 16 vCPUs (AMD EPYC).", "rev-vdW-DF2 force constants of an adsorbate by finite differences in our DFT code (79 atoms): 386 s on 16 vCPUs (AMD EPYC)."]}